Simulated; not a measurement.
{"material": "amorphous Si₀.₉Al₀.₁O₀.₇₈N₀.₇₈ on 4H-SiC", "family": "amorphous insulators on GaN and silicon carbide", "design": {"channel": "4H-SiC", "host": "Si", "guest": "Al", "share": 0.1, "nitrogen": 0.5}, "what": "one periodic stack of amorphous Si₀.₉Al₀.₁O₀.₇₈N₀.₇₈ and 4H-SiC(0001), with two interfaces", "formula": "Al5C120H24N43O43Si164", "method": "Quenched from the melt with the learned potential PET-MAD, and partly relaxed in r²SCAN with the channel's inner planes held. The barriers use this stack's line-up, HSE06 edges for the channel, and dielectric-dependent PBE0 edges for the vibrating glass. The channel is two mirrored halves, whose backs are capped with hydrogen and face each other across a gap.", "check_against_measurements": {"summary": "Barriers for holes were compared with 18 photoemission values from three groups, mostly of simple oxides on GaN. A change of insulator within one group's values was 0.63 eV off, against 1.03 eV for predicting no change, but among the metal oxides alone it was hardly better than predicting no change. Barriers for electrons failed the same check (1.6 eV off, no better than no change), and oxynitrides, the interface's own dipole and the other properties are unchecked.", "properties": {"barrier for holes": {"bar": "missed, with an error in a change of 0.63 eV, where 0.5 was allowed and predicting no change gives 1.03", "least_change_taken_as_resolved": "0.65 eV"}}, "failed": {"barrier for electrons": "an error in a change of 1.63 eV, against a bar of 0.50 and 1.60 for predicting no change"}}, "known_limit": "Against 12 measured cases on GaN and SiC, ten of this method's conduction edges were within about 0.8 eV, as often high as low. MgO's was about 3 eV too low, and that of an oxide of Al and Ti 1.5 eV too high. So a change in the barrier for electrons between insulators was no better than predicting none.", "caveats": ["By our own rule, a cell is partly crystallised if its cations' strongest Bragg peak is over half a perfect crystal's. Glassy ones have 0.15 to 0.4 of it, and some lie between.", "The hybrid's gaps of these glasses can miss those of real films by about 2 eV either way. Silica's is 9.9 eV against a measured 8.9 (Afanas'ev and Stesmans, 2000), and MgO's barriers on GaN are 2.3 eV for holes and 0.1 for electrons, against a measured 1.2 and 2.8 (Supardan and colleagues, 2019)."], "against_photoemission": "This very pair wasn't compared. In the check's SiO₂ on 4H-SiC, the insulator's conduction edge over the channel's valence edge is 0.13 eV above one group's measured value, and the barrier for holes is 0.88 eV above one group's measured value. Nitrogen moves the valence edge, and this design may miss by another amount.", "quench_ps": 13.8, "partly_crystallised": false, "strongest_bragg_peak_of_the_cations": 0.152, "barriers_ev": {"electrons": 2.306, "holes": 0.814}, "r2scan_gap_at_one_k_point_ev": 0.024, "largest_force_left_ev_angstrom": 0.08, "structure_from_learned_potential": {"lattice_angstrom": [[9.228, 5.328, 0.0], [-9.228, 5.328, 0.0], [0.0, 0.0, 46.348]], "sites_fractional": [["Si", 0.0024, 0.5036, 0.5912], ["Si", 0.1707, 0.8484, 0.5942], ["Si", 0.0038, 0.0086, 0.5882], ["Si", 0.1669, 0.3366, 0.5903], ["Si", 0.3306, 0.6639, 0.5938], ["Si", 0.3343, 0.1733, 0.5898], ["Si", 0.5038, 0.5056, 0.5901], ["Si", 0.6613, 0.8303, 0.5929], ["Si", 0.4993, 0.0009, 0.5939], ["Si", 0.6725, 0.3399, 0.59], ["Si", 0.8424, 0.6792, 0.5933], ["Si", 0.8322, 0.1632, 0.5933], ["C", 0.1686, 0.6741, 0.5803], ["C", 0.337, 0.0051, 0.5785], ["C", 0.1695, 0.1736, 0.5754], ["C", 0.3339, 0.503, 0.5773], ["C", 0.4962, 0.8326, 0.5795], ["C", 0.5051, 0.3383, 0.5773], ["C", 0.6718, 0.6721, 0.578], ["C", 0.8293, 0.9984, 0.5784], ["C", 0.6676, 0.1682, 0.5788], ["C", 0.8381, 0.5079, 0.5786], ["C", 0.005, 0.8408, 0.5777], ["C", 0.9976, 0.334, 0.5782], ["Si", 0.1677, 0.6687, 0.538], ["Si", 0.3339, 0.0003, 0.5375], ["Si", 0.1674, 0.1682, 0.5358], ["Si", 0.3333, 0.5007, 0.5369], ["Si", 0.4988, 0.8328, 0.5379], ["Si", 0.5008, 0.334, 0.5366], ["Si", 0.6681, 0.6683, 0.5373], ["Si", 0.8316, 0.9993, 0.5372], ["Si", 0.6666, 0.1664, 0.5375], ["Si", 0.8342, 0.5015, 0.5371], ["Si", 0.001, 0.8341, 0.5371], ["Si", 0.9989, 0.3329, 0.5372], ["C", 0.1667, 0.5, 0.5235], ["C", 0.3333, 0.8333, 0.5235], ["C", 0.1667, 1.0, 0.5235], ["C", 0.3333, 0.3333, 0.5235], ["C", 0.5, 0.6667, 0.5235], ["C", 0.5, 0.1667, 0.5235], ["C", 0.6667, 0.5, 0.5235], ["C", 0.8333, 0.8333, 0.5235], ["C", 0.6667, 1.0, 0.5235], ["C", 0.8333, 0.3333, 0.5235], ["C", 0.0, 0.6667, 0.5235], ["C", 0.0, 0.1667, 0.5235], ["Si", 0.1667, 0.5, 0.4826], ["Si", 0.3333, 0.8333, 0.4826], ["Si", 0.1667, 1.0, 0.4826], ["Si", 0.3333, 0.3333, 0.4826], ["Si", 0.5, 0.6667, 0.4826], ["Si", 0.5, 0.1667, 0.4826], ["Si", 0.6667, 0.5, 0.4826], ["Si", 0.8333, 0.8333, 0.4826], ["Si", 0.6667, 1.0, 0.4826], ["Si", 0.8333, 0.3333, 0.4826], ["Si", 0.0, 0.6667, 0.4826], ["Si", 0.0, 0.1667, 0.4826], ["C", 0.1667, 0.6667, 0.469], ["C", 0.3333, 0.0, 0.469], ["C", 0.1667, 0.1667, 0.469], ["C", 0.3333, 0.5, 0.469], ["C", 0.5, 0.8333, 0.469], ["C", 0.5, 0.3333, 0.469], ["C", 0.6667, 0.6667, 0.469], ["C", 0.8333, 0.0, 0.469], ["C", 0.6667, 0.1667, 0.469], ["C", 0.8333, 0.5, 0.469], ["C", 0.0, 0.8333, 0.469], ["C", 0.0, 0.3333, 0.469], ["Si", 0.1667, 0.6667, 0.4283], ["Si", 0.3333, 0.0, 0.4283], ["Si", 0.1667, 0.1667, 0.4283], ["Si", 0.3333, 0.5, 0.4283], ["Si", 0.5, 0.8333, 0.4283], ["Si", 0.5, 0.3333, 0.4283], ["Si", 0.6667, 0.6667, 0.4283], ["Si", 0.8333, 0.0, 0.4283], ["Si", 0.6667, 0.1667, 0.4283], ["Si", 0.8333, 0.5, 0.4283], ["Si", 0.0, 0.8333, 0.4283], ["Si", 0.0, 0.3333, 0.4283], ["C", 1.0, 0.5, 0.4148], ["C", 0.1667, 0.8333, 0.4148], ["C", 0.0, 0.0, 0.4148], ["C", 0.1667, 0.3333, 0.4148], ["C", 0.3333, 0.6667, 0.4148], ["C", 0.3333, 0.1667, 0.4148], ["C", 0.5, 0.5, 0.4148], ["C", 0.6667, 0.8333, 0.4148], ["C", 0.5, 1.0, 0.4148], ["C", 0.6667, 0.3333, 0.4148], ["C", 0.8333, 0.6667, 0.4148], ["C", 0.8333, 0.1667, 0.4148], ["Si", 1.0, 0.5, 0.374], ["Si", 0.1667, 0.8333, 0.374], ["Si", 0.0, 0.0, 0.374], ["Si", 0.1667, 0.3333, 0.374], ["Si", 0.3333, 0.6667, 0.374], ["Si", 0.3333, 0.1667, 0.374], ["Si", 0.5, 0.5, 0.374], ["Si", 0.6667, 0.8333, 0.374], ["Si", 0.5, 1.0, 0.374], ["Si", 0.6667, 0.3333, 0.374], ["Si", 0.8333, 0.6667, 0.374], ["Si", 0.8333, 0.1667, 0.374], ["C", 0.1667, 0.6667, 0.3604], ["C", 0.3333, 0.0, 0.3604], ["C", 0.1667, 0.1667, 0.3604], ["C", 0.3333, 0.5, 0.3604], ["C", 0.5, 0.8333, 0.3604], ["C", 0.5, 0.3333, 0.3604], ["C", 0.6667, 0.6667, 0.3604], ["C", 0.8333, 0.0, 0.3604], ["C", 0.6667, 0.1667, 0.3604], ["C", 0.8333, 0.5, 0.3604], ["C", 0.0, 0.8333, 0.3604], ["C", 0.0, 0.3333, 0.3604], ["H", 0.1667, 0.6667, 0.3373], ["H", 0.3333, 0.0, 0.3373], ["H", 0.1667, 0.1667, 0.3373], ["H", 0.3333, 0.5, 0.3373], ["H", 0.5, 0.8333, 0.3373], ["H", 0.5, 0.3333, 0.3373], ["H", 0.6667, 0.6667, 0.3373], ["H", 0.8333, 0.0, 0.3373], ["H", 0.6667, 0.1667, 0.3373], ["H", 0.8333, 0.5, 0.3373], ["H", 0.0, 0.8333, 0.3373], ["H", 0.0, 0.3333, 0.3373], ["Si", 0.9924, 0.4935, 0.9997], ["Si", 0.163, 0.8359, 0.9981], ["Si", 0.9994, 0.0015, 0.0072], ["Si", 0.1632, 0.3404, 0.9982], ["Si", 0.3359, 0.6653, 0.998], ["Si", 0.3353, 0.1679, 0.9991], ["Si", 0.4974, 0.4964, 0.0011], ["Si", 0.6706, 0.8314, 0.0008], ["Si", 0.5071, 0.9991, 0.999], ["Si", 0.6647, 0.3284, 0.0007], ["Si", 0.827, 0.6596, 0.0002], ["Si", 0.8313, 0.1705, 0.9982], ["C", 0.1659, 0.6676, 0.0112], ["C", 0.3339, 0.9984, 0.0118], ["C", 0.1669, 0.1696, 0.0123], ["C", 0.3314, 0.5, 0.0135], ["C", 0.5012, 0.8305, 0.0131], ["C", 0.4986, 0.3309, 0.0149], ["C", 0.6652, 0.6647, 0.0145], ["C", 0.833, 0.0029, 0.0136], ["C", 0.6665, 0.1638, 0.0145], ["C", 0.8303, 0.4987, 0.0146], ["C", 0.9966, 0.8319, 0.0138], ["C", 0.9969, 0.3308, 0.0142], ["Si", 0.1671, 0.6671, 0.0531], ["Si", 0.3342, 0.9998, 0.0534], ["Si", 0.1676, 0.1685, 0.0545], ["Si", 0.3325, 0.5004, 0.054], ["Si", 0.4996, 0.8323, 0.0539], ["Si", 0.5, 0.3327, 0.0545], ["Si", 0.6659, 0.6656, 0.0546], ["Si", 0.8327, 0.0012, 0.0549], ["Si", 0.6669, 0.1665, 0.0544], ["Si", 0.8324, 0.4994, 0.0545], ["Si", 0.9995, 0.8323, 0.055], ["Si", 0.9992, 0.3331, 0.0541], ["C", 0.1667, 0.5, 0.0678], ["C", 0.3333, 0.8333, 0.0678], ["C", 0.1667, 1.0, 0.0678], ["C", 0.3333, 0.3333, 0.0678], ["C", 0.5, 0.6667, 0.0678], ["C", 0.5, 0.1667, 0.0678], ["C", 0.6667, 0.5, 0.0678], ["C", 0.8333, 0.8333, 0.0678], ["C", 0.6667, 1.0, 0.0678], ["C", 0.8333, 0.3333, 0.0678], ["C", 0.0, 0.6667, 0.0678], ["C", 0.0, 0.1667, 0.0678], ["Si", 0.1667, 0.5, 0.1087], ["Si", 0.3333, 0.8333, 0.1087], ["Si", 0.1667, 1.0, 0.1087], ["Si", 0.3333, 0.3333, 0.1087], ["Si", 0.5, 0.6667, 0.1087], ["Si", 0.5, 0.1667, 0.1087], ["Si", 0.6667, 0.5, 0.1087], ["Si", 0.8333, 0.8333, 0.1087], ["Si", 0.6667, 1.0, 0.1087], ["Si", 0.8333, 0.3333, 0.1087], ["Si", 0.0, 0.6667, 0.1087], ["Si", 0.0, 0.1667, 0.1087], ["C", 0.1667, 0.6667, 0.1223], ["C", 0.3333, 0.0, 0.1223], ["C", 0.1667, 0.1667, 0.1223], ["C", 0.3333, 0.5, 0.1223], ["C", 0.5, 0.8333, 0.1223], ["C", 0.5, 0.3333, 0.1223], ["C", 0.6667, 0.6667, 0.1223], ["C", 0.8333, 0.0, 0.1223], ["C", 0.6667, 0.1667, 0.1223], ["C", 0.8333, 0.5, 0.1223], ["C", 0.0, 0.8333, 0.1223], ["C", 0.0, 0.3333, 0.1223], ["Si", 0.1667, 0.6667, 0.163], ["Si", 0.3333, 0.0, 0.163], ["Si", 0.1667, 0.1667, 0.163], ["Si", 0.3333, 0.5, 0.163], ["Si", 0.5, 0.8333, 0.163], ["Si", 0.5, 0.3333, 0.163], ["Si", 0.6667, 0.6667, 0.163], ["Si", 0.8333, 0.0, 0.163], ["Si", 0.6667, 0.1667, 0.163], ["Si", 0.8333, 0.5, 0.163], ["Si", 0.0, 0.8333, 0.163], ["Si", 0.0, 0.3333, 0.163], ["C", 1.0, 0.5, 0.1764], ["C", 0.1667, 0.8333, 0.1764], ["C", 0.0, 0.0, 0.1764], ["C", 0.1667, 0.3333, 0.1764], ["C", 0.3333, 0.6667, 0.1764], ["C", 0.3333, 0.1667, 0.1764], ["C", 0.5, 0.5, 0.1764], ["C", 0.6667, 0.8333, 0.1764], ["C", 0.5, 1.0, 0.1764], ["C", 0.6667, 0.3333, 0.1764], ["C", 0.8333, 0.6667, 0.1764], ["C", 0.8333, 0.1667, 0.1764], ["Si", 1.0, 0.5, 0.2173], ["Si", 0.1667, 0.8333, 0.2173], ["Si", 0.0, 0.0, 0.2173], ["Si", 0.1667, 0.3333, 0.2173], ["Si", 0.3333, 0.6667, 0.2173], ["Si", 0.3333, 0.1667, 0.2173], ["Si", 0.5, 0.5, 0.2173], ["Si", 0.6667, 0.8333, 0.2173], ["Si", 0.5, 1.0, 0.2173], ["Si", 0.6667, 0.3333, 0.2173], ["Si", 0.8333, 0.6667, 0.2173], ["Si", 0.8333, 0.1667, 0.2173], ["C", 0.1667, 0.6667, 0.2309], ["C", 0.3333, 0.0, 0.2309], ["C", 0.1667, 0.1667, 0.2309], ["C", 0.3333, 0.5, 0.2309], ["C", 0.5, 0.8333, 0.2309], ["C", 0.5, 0.3333, 0.2309], ["C", 0.6667, 0.6667, 0.2309], ["C", 0.8333, 0.0, 0.2309], ["C", 0.6667, 0.1667, 0.2309], ["C", 0.8333, 0.5, 0.2309], ["C", 0.0, 0.8333, 0.2309], ["C", 0.0, 0.3333, 0.2309], ["H", 0.1667, 0.6667, 0.254], ["H", 0.3333, 0.0, 0.254], ["H", 0.1667, 0.1667, 0.254], ["H", 0.3333, 0.5, 0.254], ["H", 0.5, 0.8333, 0.254], ["H", 0.5, 0.3333, 0.254], ["H", 0.6667, 0.6667, 0.254], ["H", 0.8333, 0.0, 0.254], ["H", 0.6667, 0.1667, 0.254], ["H", 0.8333, 0.5, 0.254], ["H", 0.0, 0.8333, 0.254], ["H", 0.0, 0.3333, 0.254], ["N", 0.7508, 0.1333, 0.8002], ["N", 0.3581, 0.6718, 0.9602], ["N", 0.3509, 0.9535, 0.8748], ["N", 0.5436, 0.4052, 0.9148], ["N", 0.611, 0.1781, 0.6762], ["N", 0.8644, 0.9092, 0.6695], ["O", 0.8054, 0.6042, 0.792], ["Si", 0.7741, 0.0815, 0.7099], ["Si", 0.7731, 0.0221, 0.8559], ["N", 0.1523, 0.0958, 0.6704], ["Si", 0.2533, 0.5059, 0.9392], ["O", 0.7699, 0.3788, 0.823], ["Al", 0.9208, 0.5828, 0.9433], ["O", 0.2529, 0.039, 0.826], ["N", 0.4503, 0.6996, 0.7363], ["N", 0.5152, 0.0194, 0.6311], ["Al", 0.3256, 0.5102, 0.7483], ["O", 0.529, 0.1229, 0.8323], ["O", 0.3151, 0.2887, 0.8112], ["Si", 0.3812, 0.0815, 0.8489], ["Si", 0.7026, 0.2047, 0.8271], ["Si", 0.7948, 0.7293, 0.7732], ["Si", 0.491, 0.6432, 0.6434], ["Si", 0.7901, 0.5917, 0.7174], ["N", 0.6379, 0.8135, 0.6311], ["O", 0.5171, 0.84, 0.9102], ["O", 0.267, 0.4499, 0.8455], ["Si", 0.1079, 0.7847, 0.7147], ["N", 0.7827, 0.1858, 0.8592], ["O", 0.2437, 0.359, 0.685], ["N", 0.5118, 0.5116, 0.6268], ["O", 0.959, 0.8671, 0.7738], ["N", 0.7818, 0.5981, 0.6805], ["O", 0.1827, 0.8846, 0.629], ["Si", 0.632, 0.7753, 0.7425], ["Si", 0.1016, 0.8724, 0.9292], ["Al", 0.4964, 0.3316, 0.9506], ["Si", 0.2401, 0.3922, 0.8113], ["Si", 0.443, 0.8375, 0.943], ["N", 0.798, 0.9602, 0.8891], ["N", 0.9565, 0.1755, 0.6972], ["N", 0.8271, 0.66, 0.9633], ["Si", 0.0011, 0.0428, 0.6911], ["Al", 0.8139, 0.515, 0.6481], ["N", 0.6878, 0.8113, 0.779], ["Si", 0.0138, 0.0232, 0.7583], ["Si", 0.7877, 0.4429, 0.7906], ["O", 0.0024, 0.2032, 0.9181], ["Si", 0.9234, 0.2537, 0.7842], ["N", 0.0319, 0.7014, 0.9131], ["N", 0.5286, 0.6303, 0.8735], ["O", 0.0135, 0.997, 0.7237], ["O", 0.3362, 0.181, 0.9645], ["Si", 0.3396, 0.5476, 0.8738], ["Si", 0.1658, 0.1797, 0.6385], ["Al", 0.4946, 0.3446, 0.6395], ["N", 0.7329, 0.1749, 0.7308], ["N", 0.5175, 0.1453, 0.9176], ["O", 0.3174, 0.8559, 0.9271], ["N", 0.3462, 0.4946, 0.9104], ["Si", 0.282, 0.1371, 0.7962], ["N", 0.7168, 0.6699, 0.7392], ["N", 0.6696, 0.706, 0.918], ["O", 0.2111, 0.7125, 0.7155], ["Si", 0.6603, 0.1749, 0.9455], ["O", 0.0133, 0.4984, 0.6276], ["Si", 0.6354, 0.7958, 0.8904], ["N", 0.322, 0.6296, 0.632], ["O", 0.4206, 0.4387, 0.7284], ["O", 0.0871, 0.4596, 0.6757], ["Si", 0.8264, 0.3288, 0.8815], ["O", 0.4881, 0.5992, 0.6775], ["Si", 0.191, 0.9575, 0.6614], ["O", 0.7077, 0.8377, 0.9665], ["N", 0.9162, 0.0975, 0.7705], ["Si", 0.5432, 0.2827, 0.8934], ["Si", 0.9785, 0.3325, 0.9426], ["Si", 0.8897, 0.7628, 0.6639], ["O", 0.7355, 0.4226, 0.7217], ["N", 0.1507, 0.3649, 0.9627], ["O", 0.9572, 0.6729, 0.7296], ["O", 0.1492, 0.4169, 0.732], ["O", 0.6891, 0.0063, 0.6771], ["O", 0.4058, 0.2134, 0.8709], ["Si", 0.3868, 0.7936, 0.7187], ["Si", 0.4156, 0.8393, 0.8777], ["O", 0.3183, 0.5059, 0.7858], ["Si", 0.6709, 0.1801, 0.642], ["O", 0.5715, 0.8862, 0.8614], ["O", 0.4744, 0.3385, 0.6789], ["O", 0.1984, 0.9278, 0.7352], ["N", 0.1054, 0.4883, 0.9215], ["Si", 0.7857, 0.7724, 0.9453], ["N", 0.8247, 0.9613, 0.8293], ["N", 0.3257, 0.1943, 0.6261], ["O", 0.443, 0.9425, 0.7375], ["O", 0.3822, 0.0883, 0.778], ["O", 0.1348, 0.8484, 0.9638], ["N", 0.8691, 0.6856, 0.6296], ["O", 0.7237, 0.9226, 0.7239], ["O", 0.0232, 0.0406, 0.6226], ["N", 0.9608, 0.4694, 0.9645], ["Si", 0.4718, 0.1873, 0.6915], ["N", 0.3496, 0.0194, 0.6781], ["O", 0.9734, 0.4794, 0.8745], ["O", 0.8157, 0.2965, 0.9176], ["N", 0.1537, 0.3299, 0.6283], ["O", 0.4949, 0.4831, 0.9667], ["N", 0.2722, 0.6684, 0.8774], ["N", 0.0589, 0.8162, 0.6805], ["O", 0.6455, 0.3348, 0.7714], ["Si", 0.0998, 0.3522, 0.7003], ["Si", 0.7475, 0.3173, 0.7457], ["Si", 0.15, 0.4793, 0.6429], ["Si", 0.4835, 0.9831, 0.6679], ["Si", 0.3652, 0.0354, 0.7448], ["Si", 0.1011, 0.5978, 0.8957], ["O", 0.0646, 0.3208, 0.8066], ["N", 0.8066, 0.1381, 0.6311], ["Si", 0.342, 0.0039, 0.9103], ["Si", 0.4112, 0.4434, 0.6947], ["O", 0.4431, 0.1838, 0.7254], ["O", 0.6936, 0.3584, 0.8762], ["Si", 0.526, 0.5458, 0.9066], ["O", 0.4377, 0.8325, 0.6845], ["O", 0.1731, 0.1249, 0.7711], ["N", 0.6428, 0.3037, 0.9648], ["N", 0.676, 0.3414, 0.6293], ["N", 0.5383, 0.9933, 0.9627], ["Si", 0.7612, 0.9654, 0.6504], ["N", 0.8245, 0.1803, 0.9612], ["Si", 0.926, 0.0365, 0.914], ["N", 0.8987, 0.3943, 0.7706], ["N", 0.9576, 0.9191, 0.9333], ["Si", 0.7804, 0.9834, 0.7955]]}, "structure_after_r2scan": {"lattice_angstrom": [[9.228, 5.328, 0.0], [-9.228, 5.328, 0.0], [0.0, 0.0, 46.348]], "sites_fractional": [["Si", 0.001, 0.502, 0.5908], ["Si", 0.1695, 0.8463, 0.5938], ["Si", 0.0035, 0.0069, 0.5881], ["Si", 0.1661, 0.3348, 0.59], ["Si", 0.3298, 0.6619, 0.5935], ["Si", 0.3338, 0.1721, 0.5898], ["Si", 0.503, 0.5035, 0.5898], ["Si", 0.6603, 0.8278, 0.5924], ["Si", 0.4983, 0.9992, 0.5934], ["Si", 0.6718, 0.3371, 0.5897], ["Si", 0.8414, 0.6767, 0.5927], ["Si", 0.8319, 0.1611, 0.5928], ["C", 0.1675, 0.6724, 0.5803], ["C", 0.336, 0.0037, 0.5783], ["C", 0.1689, 0.172, 0.5752], ["C", 0.3333, 0.5013, 0.577], ["C", 0.4955, 0.8312, 0.5792], ["C", 0.5047, 0.3365, 0.577], ["C", 0.6708, 0.6701, 0.5776], ["C", 0.8292, 0.9964, 0.5781], ["C", 0.6672, 0.1664, 0.5784], ["C", 0.837, 0.5055, 0.5782], ["C", 0.0041, 0.8394, 0.5775], ["C", 0.9973, 0.3331, 0.578], ["Si", 0.1675, 0.6684, 0.5379], ["Si", 0.3337, 0.0001, 0.5374], ["Si", 0.1675, 0.168, 0.5358], ["Si", 0.3332, 0.5004, 0.5368], ["Si", 0.4984, 0.8323, 0.5378], ["Si", 0.5009, 0.3337, 0.5366], ["Si", 0.668, 0.6679, 0.5371], ["Si", 0.8316, 0.9987, 0.5371], ["Si", 0.6665, 0.1661, 0.5374], ["Si", 0.8341, 0.5012, 0.537], ["Si", 0.0009, 0.8341, 0.537], ["Si", 0.9989, 0.3327, 0.5371], ["C", 0.1667, 0.5, 0.5235], ["C", 0.3333, 0.8333, 0.5235], ["C", 0.1667, 1.0, 0.5235], ["C", 0.3333, 0.3333, 0.5235], ["C", 0.5, 0.6667, 0.5235], ["C", 0.5, 0.1667, 0.5235], ["C", 0.6667, 0.5, 0.5235], ["C", 0.8333, 0.8333, 0.5235], ["C", 0.6667, 1.0, 0.5235], ["C", 0.8333, 0.3333, 0.5235], ["C", 0.0, 0.6667, 0.5235], ["C", 0.0, 0.1667, 0.5235], ["Si", 0.1667, 0.5, 0.4826], ["Si", 0.3333, 0.8333, 0.4826], ["Si", 0.1667, 1.0, 0.4826], ["Si", 0.3333, 0.3333, 0.4826], ["Si", 0.5, 0.6667, 0.4826], ["Si", 0.5, 0.1667, 0.4826], ["Si", 0.6667, 0.5, 0.4826], ["Si", 0.8333, 0.8333, 0.4826], ["Si", 0.6667, 1.0, 0.4826], ["Si", 0.8333, 0.3333, 0.4826], ["Si", 0.0, 0.6667, 0.4826], ["Si", 0.0, 0.1667, 0.4826], ["C", 0.1667, 0.6667, 0.469], ["C", 0.3333, 0.0, 0.469], ["C", 0.1667, 0.1667, 0.469], ["C", 0.3333, 0.5, 0.469], ["C", 0.5, 0.8333, 0.469], ["C", 0.5, 0.3333, 0.469], ["C", 0.6667, 0.6667, 0.469], ["C", 0.8333, 0.0, 0.469], ["C", 0.6667, 0.1667, 0.469], ["C", 0.8333, 0.5, 0.469], ["C", 0.0, 0.8333, 0.469], ["C", 0.0, 0.3333, 0.469], ["Si", 0.1667, 0.6667, 0.4283], ["Si", 0.3333, 0.0, 0.4283], ["Si", 0.1667, 0.1667, 0.4283], ["Si", 0.3333, 0.5, 0.4283], ["Si", 0.5, 0.8333, 0.4283], ["Si", 0.5, 0.3333, 0.4283], ["Si", 0.6667, 0.6667, 0.4283], ["Si", 0.8333, 0.0, 0.4283], ["Si", 0.6667, 0.1667, 0.4283], ["Si", 0.8333, 0.5, 0.4283], ["Si", 0.0, 0.8333, 0.4283], ["Si", 0.0, 0.3333, 0.4283], ["C", 1.0, 0.5, 0.4148], ["C", 0.1667, 0.8333, 0.4148], ["C", 0.0, 0.0, 0.4148], ["C", 0.1667, 0.3333, 0.4148], ["C", 0.3333, 0.6667, 0.4148], ["C", 0.3333, 0.1667, 0.4148], ["C", 0.5, 0.5, 0.4148], ["C", 0.6667, 0.8333, 0.4148], ["C", 0.5, 1.0, 0.4148], ["C", 0.6667, 0.3333, 0.4148], ["C", 0.8333, 0.6667, 0.4148], ["C", 0.8333, 0.1667, 0.4148], ["Si", 1.0, 0.5, 0.374], ["Si", 0.1667, 0.8333, 0.374], ["Si", 0.0, 0.0, 0.374], ["Si", 0.1667, 0.3333, 0.374], ["Si", 0.3333, 0.6667, 0.374], ["Si", 0.3333, 0.1667, 0.374], ["Si", 0.5, 0.5, 0.374], ["Si", 0.6667, 0.8333, 0.374], ["Si", 0.5, 1.0, 0.374], ["Si", 0.6667, 0.3333, 0.374], ["Si", 0.8333, 0.6667, 0.374], ["Si", 0.8333, 0.1667, 0.374], ["C", 0.1667, 0.6667, 0.3604], ["C", 0.3333, 0.0, 0.3604], ["C", 0.1667, 0.1667, 0.3604], ["C", 0.3333, 0.5, 0.3604], ["C", 0.5, 0.8333, 0.3604], ["C", 0.5, 0.3333, 0.3604], ["C", 0.6667, 0.6667, 0.3604], ["C", 0.8333, 0.0, 0.3604], ["C", 0.6667, 0.1667, 0.3604], ["C", 0.8333, 0.5, 0.3604], ["C", 0.0, 0.8333, 0.3604], ["C", 0.0, 0.3333, 0.3604], ["H", 0.1667, 0.6667, 0.3373], ["H", 0.3333, 0.0, 0.3373], ["H", 0.1667, 0.1667, 0.3373], ["H", 0.3333, 0.5, 0.3373], ["H", 0.5, 0.8333, 0.3373], ["H", 0.5, 0.3333, 0.3373], ["H", 0.6667, 0.6667, 0.3373], ["H", 0.8333, 0.0, 0.3373], ["H", 0.6667, 0.1667, 0.3373], ["H", 0.8333, 0.5, 0.3373], ["H", 0.0, 0.8333, 0.3373], ["H", 0.0, 0.3333, 0.3373], ["Si", 0.9943, 0.4916, 0.9996], ["Si", 0.1628, 0.834, 0.9983], ["Si", 0.9989, 0.9988, 0.007], ["Si", 0.1626, 0.3365, 0.9984], ["Si", 0.3358, 0.6632, 0.9981], ["Si", 0.3338, 0.1649, 0.9991], ["Si", 0.4968, 0.4949, 0.0008], ["Si", 0.6708, 0.8292, 0.0007], ["Si", 0.5056, 0.9962, 0.999], ["Si", 0.6639, 0.3259, 0.0003], ["Si", 0.827, 0.6575, 0.0004], ["Si", 0.8303, 0.1669, 0.9984], ["C", 0.1659, 0.6658, 0.011], ["C", 0.3335, 0.9964, 0.0117], ["C", 0.1664, 0.1671, 0.0124], ["C", 0.3311, 0.4976, 0.0134], ["C", 0.5014, 0.8287, 0.0129], ["C", 0.4984, 0.3296, 0.0145], ["C", 0.6646, 0.6624, 0.0142], ["C", 0.8327, 0.0006, 0.0136], ["C", 0.6655, 0.1617, 0.0143], ["C", 0.8308, 0.4958, 0.0141], ["C", 0.9963, 0.8296, 0.0137], ["C", 0.9968, 0.3287, 0.0141], ["Si", 0.167, 0.6666, 0.0531], ["Si", 0.3341, 0.9994, 0.0534], ["Si", 0.1672, 0.1677, 0.0545], ["Si", 0.3325, 0.4999, 0.0539], ["Si", 0.4997, 0.8318, 0.0538], ["Si", 0.5001, 0.3324, 0.0544], ["Si", 0.6657, 0.6652, 0.0545], ["Si", 0.8329, 0.0009, 0.0549], ["Si", 0.6666, 0.1661, 0.0543], ["Si", 0.8324, 0.4988, 0.0543], ["Si", 0.9993, 0.8321, 0.055], ["Si", 0.999, 0.3326, 0.0541], ["C", 0.1667, 0.5, 0.0678], ["C", 0.3333, 0.8333, 0.0678], ["C", 0.1667, 1.0, 0.0678], ["C", 0.3333, 0.3333, 0.0678], ["C", 0.5, 0.6667, 0.0678], ["C", 0.5, 0.1667, 0.0678], ["C", 0.6667, 0.5, 0.0678], ["C", 0.8333, 0.8333, 0.0678], ["C", 0.6667, 1.0, 0.0678], ["C", 0.8333, 0.3333, 0.0678], ["C", 0.0, 0.6667, 0.0678], ["C", 0.0, 0.1667, 0.0678], ["Si", 0.1667, 0.5, 0.1087], ["Si", 0.3333, 0.8333, 0.1087], ["Si", 0.1667, 1.0, 0.1087], ["Si", 0.3333, 0.3333, 0.1087], ["Si", 0.5, 0.6667, 0.1087], ["Si", 0.5, 0.1667, 0.1087], ["Si", 0.6667, 0.5, 0.1087], ["Si", 0.8333, 0.8333, 0.1087], ["Si", 0.6667, 1.0, 0.1087], ["Si", 0.8333, 0.3333, 0.1087], ["Si", 0.0, 0.6667, 0.1087], ["Si", 0.0, 0.1667, 0.1087], ["C", 0.1667, 0.6667, 0.1223], ["C", 0.3333, 0.0, 0.1223], ["C", 0.1667, 0.1667, 0.1223], ["C", 0.3333, 0.5, 0.1223], ["C", 0.5, 0.8333, 0.1223], ["C", 0.5, 0.3333, 0.1223], ["C", 0.6667, 0.6667, 0.1223], ["C", 0.8333, 0.0, 0.1223], ["C", 0.6667, 0.1667, 0.1223], ["C", 0.8333, 0.5, 0.1223], ["C", 0.0, 0.8333, 0.1223], ["C", 0.0, 0.3333, 0.1223], ["Si", 0.1667, 0.6667, 0.163], ["Si", 0.3333, 0.0, 0.163], ["Si", 0.1667, 0.1667, 0.163], ["Si", 0.3333, 0.5, 0.163], ["Si", 0.5, 0.8333, 0.163], ["Si", 0.5, 0.3333, 0.163], ["Si", 0.6667, 0.6667, 0.163], ["Si", 0.8333, 0.0, 0.163], ["Si", 0.6667, 0.1667, 0.163], ["Si", 0.8333, 0.5, 0.163], ["Si", 0.0, 0.8333, 0.163], ["Si", 0.0, 0.3333, 0.163], ["C", 1.0, 0.5, 0.1764], ["C", 0.1667, 0.8333, 0.1764], ["C", 0.0, 0.0, 0.1764], ["C", 0.1667, 0.3333, 0.1764], ["C", 0.3333, 0.6667, 0.1764], ["C", 0.3333, 0.1667, 0.1764], ["C", 0.5, 0.5, 0.1764], ["C", 0.6667, 0.8333, 0.1764], ["C", 0.5, 1.0, 0.1764], ["C", 0.6667, 0.3333, 0.1764], ["C", 0.8333, 0.6667, 0.1764], ["C", 0.8333, 0.1667, 0.1764], ["Si", 1.0, 0.5, 0.2173], ["Si", 0.1667, 0.8333, 0.2173], ["Si", 0.0, 0.0, 0.2173], ["Si", 0.1667, 0.3333, 0.2173], ["Si", 0.3333, 0.6667, 0.2173], ["Si", 0.3333, 0.1667, 0.2173], ["Si", 0.5, 0.5, 0.2173], ["Si", 0.6667, 0.8333, 0.2173], ["Si", 0.5, 1.0, 0.2173], ["Si", 0.6667, 0.3333, 0.2173], ["Si", 0.8333, 0.6667, 0.2173], ["Si", 0.8333, 0.1667, 0.2173], ["C", 0.1667, 0.6667, 0.2309], ["C", 0.3333, 0.0, 0.2309], ["C", 0.1667, 0.1667, 0.2309], ["C", 0.3333, 0.5, 0.2309], ["C", 0.5, 0.8333, 0.2309], ["C", 0.5, 0.3333, 0.2309], ["C", 0.6667, 0.6667, 0.2309], ["C", 0.8333, 0.0, 0.2309], ["C", 0.6667, 0.1667, 0.2309], ["C", 0.8333, 0.5, 0.2309], ["C", 0.0, 0.8333, 0.2309], ["C", 0.0, 0.3333, 0.2309], ["H", 0.1667, 0.6667, 0.254], ["H", 0.3333, 0.0, 0.254], ["H", 0.1667, 0.1667, 0.254], ["H", 0.3333, 0.5, 0.254], ["H", 0.5, 0.8333, 0.254], ["H", 0.5, 0.3333, 0.254], ["H", 0.6667, 0.6667, 0.254], ["H", 0.8333, 0.0, 0.254], ["H", 0.6667, 0.1667, 0.254], ["H", 0.8333, 0.5, 0.254], ["H", 0.0, 0.8333, 0.254], ["H", 0.0, 0.3333, 0.254], ["N", 0.748, 0.126, 0.7996], ["N", 0.357, 0.6672, 0.9601], ["N", 0.346, 0.9471, 0.8746], ["N", 0.5368, 0.3948, 0.9145], ["N", 0.6101, 0.1735, 0.6759], ["N", 0.8626, 0.9017, 0.6688], ["O", 0.8035, 0.5944, 0.7902], ["Si", 0.7712, 0.0708, 0.7091], ["Si", 0.7521, 0.0069, 0.8563], ["N", 0.1502, 0.0911, 0.67], ["Si", 0.2532, 0.501, 0.9398], ["O", 0.7668, 0.3707, 0.8221], ["Al", 0.9107, 0.5715, 0.9428], ["O", 0.2487, 0.0332, 0.8257], ["N", 0.446, 0.6884, 0.7344], ["N", 0.5162, 0.0171, 0.6305], ["Al", 0.321, 0.502, 0.7481], ["O", 0.5237, 0.1152, 0.831], ["O", 0.3179, 0.2854, 0.81], ["Si", 0.3777, 0.074, 0.8486], ["Si", 0.6974, 0.1973, 0.8271], ["Si", 0.7908, 0.7184, 0.7716], ["Si", 0.4895, 0.6387, 0.6435], ["Si", 0.7888, 0.5796, 0.716], ["N", 0.6355, 0.809, 0.6305], ["O", 0.5178, 0.8337, 0.91], ["O", 0.2662, 0.4437, 0.8452], ["Si", 0.1049, 0.7764, 0.714], ["N", 0.7775, 0.1777, 0.8587], ["O", 0.2415, 0.3554, 0.6841], ["N", 0.5101, 0.5086, 0.6264], ["O", 0.9539, 0.8571, 0.7728], ["N", 0.7843, 0.5866, 0.6791], ["O", 0.1826, 0.8826, 0.6286], ["Si", 0.6266, 0.7623, 0.7409], ["Si", 0.0976, 0.8643, 0.9296], ["Al", 0.4949, 0.3295, 0.951], ["Si", 0.2407, 0.3867, 0.8111], ["Si", 0.4423, 0.8329, 0.9431], ["N", 0.7942, 0.9496, 0.8881], ["N", 0.9536, 0.1684, 0.6966], ["N", 0.8252, 0.654, 0.9633], ["Si", 0.999, 0.0353, 0.6907], ["Al", 0.8301, 0.5108, 0.6466], ["N", 0.6839, 0.8012, 0.7772], ["Si", 0.0105, 0.0142, 0.7578], ["Si", 0.7849, 0.4334, 0.7897], ["O", 0.9977, 0.1948, 0.9175], ["Si", 0.9239, 0.2455, 0.784], ["N", 0.027, 0.6917, 0.9132], ["N", 0.5251, 0.6251, 0.8737], ["O", 0.011, 0.9898, 0.7232], ["O", 0.3364, 0.1782, 0.9644], ["Si", 0.3359, 0.5421, 0.8737], ["Si", 0.1672, 0.179, 0.6385], ["Al", 0.4996, 0.3451, 0.6398], ["N", 0.7193, 0.1592, 0.7297], ["N", 0.5179, 0.1357, 0.9164], ["O", 0.3182, 0.8469, 0.9255], ["N", 0.3409, 0.4876, 0.9101], ["Si", 0.2797, 0.1304, 0.796], ["N", 0.7133, 0.6585, 0.7375], ["N", 0.6673, 0.6945, 0.9183], ["O", 0.2081, 0.7043, 0.714], ["Si", 0.659, 0.1706, 0.9454], ["O", 0.007, 0.4949, 0.6278], ["Si", 0.6338, 0.7852, 0.8918], ["N", 0.3195, 0.6252, 0.6317], ["O", 0.4128, 0.4262, 0.7285], ["O", 0.0809, 0.4517, 0.6754], ["Si", 0.8223, 0.3202, 0.8816], ["O", 0.4871, 0.5923, 0.6774], ["Si", 0.1889, 0.9529, 0.6612], ["O", 0.7078, 0.8354, 0.9661], ["N", 0.9092, 0.0874, 0.7691], ["Si", 0.5405, 0.2745, 0.8931], ["Si", 0.9763, 0.321, 0.9427], ["Si", 0.8876, 0.7541, 0.6633], ["O", 0.7371, 0.4103, 0.7203], ["N", 0.1478, 0.3579, 0.9625], ["O", 0.9545, 0.6625, 0.7287], ["O", 0.1453, 0.4093, 0.7315], ["O", 0.6884, 0.0019, 0.6765], ["O", 0.4062, 0.2091, 0.8699], ["Si", 0.3831, 0.7853, 0.7179], ["Si", 0.4112, 0.8333, 0.8785], ["O", 0.314, 0.5008, 0.7855], ["Si", 0.6716, 0.1764, 0.6417], ["O", 0.5646, 0.8832, 0.8606], ["O", 0.4728, 0.3336, 0.679], ["O", 0.1949, 0.9196, 0.7345], ["N", 0.1029, 0.4822, 0.922], ["Si", 0.7831, 0.7656, 0.9456], ["N", 0.8099, 0.9576, 0.828], ["N", 0.328, 0.1971, 0.626], ["O", 0.4376, 0.9316, 0.7373], ["O", 0.3774, 0.0793, 0.7776], ["O", 0.1374, 0.8447, 0.9636], ["N", 0.8695, 0.6802, 0.6288], ["O", 0.7193, 0.9113, 0.7226], ["O", 0.0248, 0.0409, 0.6222], ["N", 0.9624, 0.4637, 0.9635], ["Si", 0.4706, 0.1821, 0.6915], ["N", 0.3493, 0.0167, 0.6771], ["O", 0.972, 0.4685, 0.8745], ["O", 0.8135, 0.2881, 0.9172], ["N", 0.1503, 0.327, 0.628], ["O", 0.493, 0.4813, 0.9662], ["N", 0.2679, 0.6614, 0.8772], ["N", 0.0577, 0.8103, 0.68], ["O", 0.6429, 0.3262, 0.7703], ["Si", 0.0969, 0.3452, 0.6999], ["Si", 0.7452, 0.3072, 0.7453], ["Si", 0.1485, 0.4758, 0.643], ["Si", 0.4815, 0.9785, 0.6673], ["Si", 0.3611, 0.0258, 0.7445], ["Si", 0.0971, 0.5913, 0.8957], ["O", 0.064, 0.3086, 0.806], ["N", 0.8049, 0.1323, 0.6303], ["Si", 0.339, 0.9973, 0.9104], ["Si", 0.4082, 0.437, 0.6948], ["O", 0.44, 0.1748, 0.7253], ["O", 0.6917, 0.3528, 0.876], ["Si", 0.5208, 0.536, 0.9067], ["O", 0.4361, 0.8277, 0.6837], ["O", 0.1679, 0.1163, 0.7712], ["N", 0.6451, 0.3042, 0.9639], ["N", 0.6779, 0.3382, 0.6288], ["N", 0.5359, 0.9898, 0.9622], ["Si", 0.7601, 0.9597, 0.6498], ["N", 0.8222, 0.1755, 0.9612], ["Si", 0.9239, 0.0282, 0.9133], ["N", 0.8948, 0.3816, 0.7698], ["N", 0.954, 0.9102, 0.9324], ["Si", 0.7711, 0.9723, 0.7935]]}, "definitions": "The barrier for holes is the channel's valence edge less the insulator's, and that for electrons is the insulator's conduction edge less the channel's. By our own rule, the glass's valence edge passes over one filled level for every 20 anions, which in oxides usually puts it 0.2 to 0.7 eV under the highest, and with nitrogen can put it further. Its conduction edge passes over up to as many empty levels that are spread over fewer than ten atoms.", "run_times": ["r²SCAN and HSE06 on the channel's crystal (8 atoms): 8 s on 16 vCPUs (Intel Xeon).", "melt, quench and vibrations of the glass with PET-MAD, 6 runs (128 atoms): 2,176 to 3,354 s each on 4 vCPUs (AMD EPYC).", "r²SCAN relaxation of the glass in the DFT code, 6 runs (128 atoms): 141 to 323 s each on 16 vCPUs (Intel Xeon).", "levels of the glass in the DFT code, once with HSE06 and twice with dielectric-dependent PBE0, 6 runs (128 atoms): 265 to 355 s each on 16 vCPUs (Intel Xeon).", "melt and quench of the insulator on the channel with PET-MAD, 10 runs (303 atoms): 710 to 3,395 s each on 16 vCPUs (AMD EPYC, Intel Xeon).", "r²SCAN relaxation of the stack in the DFT code, 10 runs (399 atoms): 198 to 511 s each on 16 vCPUs (Intel Xeon)."]}